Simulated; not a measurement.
{"formula": "PuBr3Cl", "space_group": "Imma", "property": "relaxed structure and formation energy", "method": {"name": "r²SCAN+rVV10", "program": "dft", "known_error": "On compounds of Pa to Cm in our tests, with or without rVV10, it missed over 50 measured formation enthalpies by 0.07 to 0.08 eV per atom and 147 volumes by 2.2% on average."}, "notes": ["A learned potential took the relaxation's first steps, and DFT finished it. No distortion of lower symmetry was looked for, except any that an order of spins or orbitals brings, so the crystal may be unstable against one.", "The values with spin–orbit coupling rest on a further run, with no atom moved and the spins started along c. All the others leave it out. With Pa to Cm we haven't tested the coupling's effect on the formation energy against measurement, and it can differ much between functionals and between programs.", "The hull is built from a list of measured and predicted phases of these elements, in the same method. Most of those were relaxed by a learned potential and then loosely by DFT, which in a few left the potential's cell as it was.", "In our tests the cohesive energies of Th to Cm missed by up to 1 eV per atom.", "The density takes Pu's mass number as 244.", "A label such as Br1 counts that element's sites, in the structure's order.", "The formation energy is relative to distorted δ-Pu (not its usual form, antiferromagnetic in r²SCAN+rVV10, unlike the real metal), solid Br₂ and Cl₂ molecules.", "Our list of phases has no other structure of this formula, so none was compared.", "A partly filled 5f shell has several states in r²SCAN, and a calculation can end in one that is up to 0.1 eV per atom above the lowest, with another gap and another ranking of the magnetic orders.", "The moments on plutonium are the spins alone, without the orbital moment, which opposes the spin and is usually as large or larger. The real moments on plutonium, and their order, may be quite different, or they may vanish.", "Plutonium has no stable isotope, so this crystal is radioactive.", "Its gap is called direct or indirect in the zone of the magnetic cell, which is twice as large as the crystal's primitive cell and folds its bands. r²SCAN puts the filled 5f levels of plutonium too high and the empty ones too low, so the real gap may be much wider than r²SCAN's, as it was by 1.5 to 2 eV in our tests of three dioxides.", "With spin–orbit coupling a gap in r²SCAN+rVV10 is usually too narrow, so it needn't be nearer the real one than the gap without.", "r²SCAN+rVV10 can choose the wrong magnetic order, or give one to a crystal that really has none."], "caution": "Some of these results are doubtful; see the notes after them.", "structure": {"cell": {"a": 8.44, "b": 9.073, "c": 8.646}, "sites": [["Pu", "4c", 0.25, 0.25, 0.25], ["Br", "4e", 0, 0.25, 0.0324], ["Br", "8g", 0.25, 0.5427, 0.25], ["Cl", "4e", 0, 0.25, 0.4431]], "relaxed_in": "r²SCAN+rVV10", "before_relaxation": {"source": "a calculated one from the Alexandria database", "space_group": "Imma", "cell": {"a": 8.378, "b": 9.513, "c": 10.099}, "sites": [["Pu", "4c", 0.25, 0.25, 0.25], ["Br", "4e", 0, 0.25, 0.0581], ["Br", "8g", 0.25, 0.5295, 0.25], ["Cl", "4e", 0, 0.25, 0.4181]]}}, "values": {"formation_energy_eV_per_atom": -1.68, "energy_above_hull_meV_per_atom": 46, "cohesive_energy_eV_per_atom": 3.57, "band_gap_eV": 0.94, "gap_is_direct": false, "least_direct_gap_eV": 1.0, "density_g_per_cm3": 5.21, "volume_Å3_per_atom": 33.1, "magnetic_order": "antiferromagnetic", "kind_of_order_is_decided_in_this_method": false, "net_moment_μB_per_formula_unit": 0.0, "formation_energy_with_spin_orbit_eV_per_atom": -1.695, "band_gap_with_spin_orbit_eV": 0.79, "dimensions_of_bonding": 1, "is_polar": false, "nearest_neighbours_Å": {"Pu–Br": 2.66, "Pu–Cl": 2.69}, "neighbours": {"Pu": "4 Br (2 at 2.66 and 2 at 2.83 Å) and 2 Cl at 2.69 Å [PuBr₄Cl₂ octahedron, angles 80 to 100°]", "Br1": "2 Pu at 2.83 Å (97° apart)", "Br2": "1 Pu at 2.66 Å", "Cl": "2 Pu at 2.69 Å (103° apart)"}, "lowest_mixture_of_other_formulas": [{"formula": "PuBr4", "space_group": "C2/c", "share_of_atoms": 0.667, "formation_energy_eV_per_atom": -1.583, "structure_is_by_analogy": true}, {"formula": "PuCl3", "space_group": "P6_3/m", "share_of_atoms": 0.267, "formation_energy_eV_per_atom": -2.514, "structure_is_from": "the Materials Project"}, {"formula": "Br2", "share_of_atoms": 0.067}], "energy_above_that_mixture_meV_per_atom": 46}, "notes_on_the_results": {"notes": ["Through its 4 Br and 2 Cl, Pu shares edges with 2 Pu.", "The strongest bonds, judged by their lengths, form chains, and the shortest contact between those is Br–Br at 3.74 Å.", "The magnetic order is undecided, since the lowest states are too close to rank with confidence.", "The gap depends on the order: in r²SCAN+rVV10 and on the same k-points, another state, with a net moment of 4.0 μB per formula unit, has a gap that is 0.13 eV narrower."]}, "run_times": {"relaxation_and_ground_state": ["The learned potential PET-OMat, first guess at the structure, which DFT may not use (10 atoms): 12 s on 4 vCPUs (AMD EPYC).", "r²SCAN+rVV10 single point, 5 runs (10 atoms, spin-polarised): from 68 s (72 k-points, light settings) to 85 s (3×3×3 k-mesh) on 4 vCPUs (Intel Xeon), summing to 6.5 min.", "r²SCAN+rVV10 single point, 11 runs (spin-polarised): from 17 s (10 atoms, 4×4×4 k-mesh, light settings) to 57 s (20 atoms, 36 k-points, light settings) on 16 vCPUs, summing to 5.6 min.", "r²SCAN+rVV10 relaxation, 5 runs (spin-polarised): from 43 s (10 atoms, 4×4×4 k-mesh, 2 steps) to 2.5 min (10 atoms, 3×3×3 k-mesh, 14 steps) on 16 vCPUs, summing to 6.4 min.", "r²SCAN+rVV10 single point with band energies, 4 runs (20 atoms, spin-polarised): from 59 s (64 k-points, bands at 15 k-points) to 1.8 min (64 k-points, bands at 21 k-points) on 16 vCPUs, summing to 5.7 min.", "r²SCAN+rVV10+SOC single point with band energies, 2 runs (20 atoms, 18 k-points): 9.4 min (bands at 10 k-points) and 37 min (with a search for the band edges over many further k-points) on 16 vCPUs (Intel Xeon).", "Together these used 18 vCPU-hours."]}}